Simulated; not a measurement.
{"subject": "Diffusion of one Cl adatom on bare CoSi₂(111), ending in a Si–Co–Si trilayer", "series": ["Adatoms on bare CoSi₂(111), ending in a Si–Co–Si trilayer, in which the adatom changes", "Cl adatoms on bare faces of compounds and semiconductors, in which the substrate changes"], "substrate": "The cell has Co₂₇Si₅₄ and one adatom, in 11.26 × 11.26 Å at 120°, and is 23.1 Å high. The slab was cut from the bulk crystal, with 3 Si–Co–Si trilayers. The lowest is held at the bulk's places. Its lattice constants are r²SCAN+rVV10's. The clean slab was relaxed in each semilocal method, also from one random shake, which found nothing lower by over 0.02 eV.", "method": {"r²SCAN+rVV10": "Plane-wave PAW in the DFT code, with a cutoff of 510 eV (the middle of a smooth one), 3 × 3 k-points centred on Γ, Gaussian smearing of 0.15 eV extrapolated to zero, and a dipole correction. Sites and saddles were run without spin, unless a test of each found a lower magnetic state. Each site and saddle is converged to 0.03 eV/Å on DFT's own forces, and each saddle's DFT curvature along its path is negative or nearly zero, unless a doubt says otherwise. Forces had an SCF tolerance of 1e-6 eV an atom, which is looser than the default. Each energy had the default, and the program's search for lower electronic states.", "rev-vdW-DF2": "Converged in the same way in the same cell, with a cutoff of 420 eV. Its points began at r²SCAN+rVV10's, and it had no search of its own for other sites or paths.", "RPBE": "Converged in the same way in the same cell, with a cutoff of 420 eV. Its points began at r²SCAN+rVV10's, and it had no search of its own for other sites or paths.", "search": "The learned potential PET-OMat-S v1.0.0 and then PET-OMAD-S v1.0.0, corrected to this case's 17 r²SCAN+rVV10 points, proposed the structures. From 7 unlike places it found 2 sites and traced 3 paths between sites. Exchange with the surface's atoms isn't covered. Every energy here is DFT's, but which sites a saddle joins, and the stability of each point in other directions, rest on that corrected potential.", "left_out": "The energies have no zero-point or thermal part, and no spin–orbit coupling. The cell is neutral, and the surface has no defects but those named."}, "known_errors": ["Against 87 measured barriers on flat faces, mostly of metals, r²SCAN+rVV10's median error is 26% (0.08 eV), more often too high than too low, which misses our mark of 20%. Between cases that share an adatom or a substrate and differ by over 0.1 eV, it has the right order in 169 of 186 pairs, with a mean error of 47% of the mean difference. The measurements have errors too, and those of different laboratories sometimes differ severalfold. Only 9 of them aren't on metals (Ge(001), Si(001), TiO2(110), graphene), and there the median error is 31% (0.09 eV), or 26% in PBEsol.", "Against 26 measured adsorption energies of metal atoms, nearly all on metals, r²SCAN+rVV10's median error is 26% (0.53 eV; always guessing the measured median gives 15%), and it binds too strongly in 21. That misses our mark of 10%.", "A harder search from other starts, begun on another potential, was made for 19 random cases of this sort (4 slower ones, on the less symmetric faces above all, had not ended, and may do worse). It changed 1 of 18 barriers by over 0.03 eV (+0.12 eV), and 3 more had a value in only one of the searches. Rearranged structures are only met by chance, and it met one over 0.1 eV below the usual search's lowest in 4 of those cases. In one its lowest site was 0.1 eV (3%) lower.", "Thicker or wider slabs of this sort weren't tried with an adatom."], "meanings": "An adsorption energy is from the clean slab and the free atom, and is negative where the atom binds. A barrier for hopping is the highest saddle on the lowest route that was found from the adatom's lowest site to a copy of it, less that site's energy. A structure counts as rearranged, and not as a site, if an atom of the slab has left its place, or if the adatom lies over 2 Å below where it would touch the slab from above (by covalent radii).", "energies_eV": {"barrier for hopping, in the easiest direction": {"r²SCAN+rVV10": 0.299, "rev-vdW-DF2": 0.171, "RPBE": 0.179}, "adsorption energy": {"r²SCAN+rVV10": -3.42, "rev-vdW-DF2": -3.235, "RPBE": -2.759}}, "agreement_between_methods": ["The barrier for hopping spans 0.128 eV among these 3 methods, or 59% of their mean size.", "The adsorption energy spans 0.661 eV among these 3 methods, or 21% of their mean size.", "They agree on the sign of each energy that more than one of them gives."], "rates_per_second": {"about": "At 25, 100, 250 and 400 °C, for crossing one copy of that saddle from the site that its barrier counts from, by transition-state theory with no tunnelling or recrossing. Every method takes r²SCAN+rVV10's prefactors, which treat the adatom alone, on a held slab, as a quantum harmonic oscillator. The prefactors haven't been checked against measurements, and an error of 0.1 eV in a barrier changes a rate 49-fold at 25 °C and 5.6-fold at 400 °C.", "hopping, in the easiest direction": {"prefactor": "6.0e12, 5.9e12, 5.8e12, 5.8e12 (from vibrations of 3.2, 4.1 and 8.4 THz at the site, and 2.6 and 7.3 THz across the saddle)", "note": "The barrier is under 3 kT from 400 °C in rev-vdW-DF2. The motion is then no longer by separate hops, and the rate is only a scale.", "r²SCAN+rVV10": "5.3e7, 5.4e8, 7.7e9, 3.4e10", "rev-vdW-DF2": "7.7e9, 2.9e10, 1.3e11, 3.0e11", "RPBE": "5.6e9, 2.3e10, 1.1e11, 2.7e11", "fastest_over_slowest": "1.5e2, 54, 17, 9.1"}}, "routes_in_r²SCAN+rVV10": {"barrier for hopping, in the easiest direction": "Routes of this height span the whole plane. On the corrected potential one of them has 3 moves, of 1.7, 1.2 and 1.2 Å, and advances by (1.9, -3.2) Å."}, "sites_and_saddles_in_r²SCAN+rVV10": {"lowest site": {"nearest_neighbours_A": "1 Si at 2.17, 1 Co at 2.38", "height_over_the_clean_slab's_outermost_atom_A": 1.65, "most_displaced_atom_of_the_slab": "Co, by 0.17 Å", "adatom's_Bader_charge_e": -0.68, "adatom's_Hirshfeld_moment_muB": 0.0, "change_in_the_work_function_eV": -0.12, "atoms_around_the_adatom_A": "Cl 0.00 0.00 0.00; Si 0.00 1.31 -1.72; Co 0.00 -0.99 -2.16; Si -1.96 -2.12 -1.68; Si 1.96 -2.12 -1.67; Si -1.86 0.12 -3.11; Si 1.87 0.12 -3.11; Co -1.87 2.30 -2.40; Co 1.87 2.30 -2.40"}, "saddle of the hop": {"energy_over_the_lowest_site_eV": 0.299, "nearest_neighbours_A": "1 Co at 2.29", "height_over_the_clean_slab's_outermost_atom_A": 1.68, "most_displaced_atom_of_the_slab": "Si, by 0.12 Å", "adatom's_Bader_charge_e": -0.54, "adatom's_Hirshfeld_moment_muB": 0.0, "change_in_the_work_function_eV": 0.05, "adatom's_rough_share_of_the_motion_along_the_path": 0.83, "atoms_around_the_adatom_A": "Cl 0.00 0.00 0.00; Co 0.41 -0.24 -2.24; Si -1.57 -1.34 -1.67; Si 0.37 2.03 -1.67; Si 2.37 -1.37 -1.72; Si -1.47 0.85 -3.14; Si 2.26 0.86 -3.14; Si 0.39 -2.39 -3.14; Co -3.36 -0.23 -2.36; Co -1.48 3.02 -2.36"}, "other site 1": {"energy_over_the_lowest_site_eV": 0.128, "nearest_neighbours_A": "1 Si at 2.08", "height_over_the_clean_slab's_outermost_atom_A": 1.98, "most_displaced_atom_of_the_slab": "Co, by 0.14 Å", "adatom's_Bader_charge_e": -0.75, "adatom's_Hirshfeld_moment_muB": 0.0, "change_in_the_work_function_eV": 0.05, "atoms_around_the_adatom_A": "Cl 0.00 0.00 0.00; Si 0.00 -0.01 -2.08; Co 1.89 1.09 -2.78; Co -1.90 1.09 -2.78; Co 0.00 -2.20 -2.78; Si 0.00 2.18 -3.43; Si 1.89 -1.10 -3.43; Si -1.90 -1.10 -3.43"}}, "clean_surface": {"work_function_eV": {"r²SCAN+rVV10": 5.36, "rev-vdW-DF2": 5.28, "RPBE": 5.04}}, "free_atom": {"moment_muB": {"r²SCAN+rVV10": 1.0, "rev-vdW-DF2": 1.0, "RPBE": 1.0}}, "run_times": ["r²SCAN+rVV10 relaxation of a clean slab (81 atoms): 831 s on 16 vCPUs (AMD EPYC).", "search for sites and paths on the learned potential PET-OMat-S v1.0.0 (82 atoms): 64 s on 8 vCPUs (Intel Xeon).", "r²SCAN+rVV10 single points that steer the search in the DFT code, 3 runs (82 atoms): 10 to 16 s each on one H100.", "search for sites and paths on the learned potential PET-OMAD-S v1.0.0, corrected to the DFT points so far, 3 runs (82 atoms): 92 to 191 s each on 8 vCPUs (AMD EPYC, Intel Xeon).", "r²SCAN+rVV10 points that settle a minimum, and its search for lower states, in the DFT code, 2 runs (82 atoms): 39 to 45 s each on one H100.", "r²SCAN+rVV10 points that settle a saddle, and its search for lower states, in the DFT code, 2 runs (82 atoms): 52 s each on one H100.", "r²SCAN+rVV10 single point of a clean slab, with the search for lower states, in the DFT code (81 atoms): 349 s on 16 vCPUs (AMD EPYC).", "r²SCAN+rVV10 states of a free atom in the DFT code (1 atoms): 708 s on 8 vCPUs (Intel Xeon).", "r²SCAN+rVV10 single points for the adatom's vibrations in the DFT code, 2 runs (82 atoms): 20 to 25 s each on one H100.", "rev-vdW-DF2 relaxation of a clean slab, 2 runs (81 atoms): 42 to 301 s each on 16 vCPUs (AMD EPYC).", "rev-vdW-DF2 single point of a clean slab, with the search for lower states, in the DFT code (81 atoms): 312 s on 16 vCPUs (AMD EPYC).", "rev-vdW-DF2 states of a free atom in the DFT code (1 atoms): 169 s on 8 vCPUs (AMD EPYC 9755).", "rev-vdW-DF2 points that settle a minimum, and its search for lower states, in the DFT code, 2 runs (82 atoms): 25 to 31 s each on one H100.", "rev-vdW-DF2 points that settle a saddle, and its search for lower states, in the DFT code, 2 runs (82 atoms): 30 to 31 s each on one H100.", "RPBE relaxation of a clean slab, 2 runs (81 atoms): 31 to 265 s each on 16 vCPUs (AMD EPYC, Intel Xeon).", "RPBE single point of a clean slab, with the search for lower states, in the DFT code (81 atoms): 216 s on 16 vCPUs (AMD EPYC).", "RPBE states of a free atom in the DFT code (1 atoms): 31 s on 8 vCPUs (AMD EPYC).", "RPBE points that settle a minimum, and its search for lower states, in the DFT code, 2 runs (82 atoms): 31 to 38 s each on one H100.", "RPBE points that settle a saddle, and its search for lower states, in the DFT code, 2 runs (82 atoms): 30 to 52 s each on one H100."]}